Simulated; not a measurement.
{"series": "Splitting the dimer of BiZ3, in the gas", "what_changes": "the ligand Z", "about": "These values are gathered from the members' own records, and the series may have further members that aren't given here. A pair of members is compared in the methods that have both. The methods disagree on it if two put it in opposite orders, each by more than any stated margin, and it's otherwise too close to tell if one is within that margin. Signs are counted likewise. A percentage is null where the mean size is within the margin. Agreement between methods doesn't show that they're right.", "quantities": [{"quantity": "the reaction's enthalpy at 298 K, in kJ/mol", "methods_and_checks": ["Single points, in Gaussian bases, on PBE0-D3(BJ) structures, with shared vibrational and spin–orbit terms. CCSD(T) is in a triple-zeta basis, with MP2's correction to quadruple zeta. A member may never have been made. The check that follows covers only the members that are marked as within it. On 20 measured enthalpies of splitting dimers (halides of Li, Na, K, Al, Ga, In, Sn and Fe, and Al2Me6), ωB97M-V is off by a mean of 5 kJ/mol (3.1%), and passes the marks that were set beforehand."], "members": [{"member": "BiF3 (Z = F)", "note": "The dimer is bridged by 1 F.", "ωB97M-V": 80.8, "PBE0-D3(BJ)": 70.6, "r²SCAN-D4": 77.4, "ωB97M(2)": 76.7, "CCSD(T)": 77.6}, {"member": "BiCl3 (Z = Cl)", "note": "The dimer is bridged by 1 Cl.", "ωB97M-V": 48.5, "PBE0-D3(BJ)": 47.9, "r²SCAN-D4": 44.3, "ωB97M(2)": 47.2, "CCSD(T)": 47.1}, {"member": "BiBr3 (Z = Br)", "note": "The dimer is bridged by 2 Br.", "ωB97M-V": 45.8, "PBE0-D3(BJ)": 48.6, "r²SCAN-D4": 41.8, "ωB97M(2)": 47.1, "CCSD(T)": 47.1}, {"member": "BiI3 (Z = I)", "note": "The dimer is bridged by 3 I.", "ωB97M-V": 46.3, "PBE0-D3(BJ)": 54.2, "r²SCAN-D4": 41.6, "ωB97M(2)": 49.9, "CCSD(T)": 48.8}, {"member": "Bi(OH)3 (Z = OH, hydroxo)", "note": "The dimer is bridged by 2 OH.", "ωB97M-V": 88.9, "PBE0-D3(BJ)": 83.2, "r²SCAN-D4": 88.0, "ωB97M(2)": 88.7, "CCSD(T)": 89.5}, {"member": "Bi(OMe)3 (Z = OMe, methoxo)", "note": "The dimer is bridged by 2 OMe.", "ωB97M-V": 85.5, "PBE0-D3(BJ)": 79.4, "r²SCAN-D4": 81.9, "ωB97M(2)": 83.7, "CCSD(T)": 84.8}, {"member": "Bi(OEt)3 (Z = OEt, ethoxo)", "note": "The dimer is bridged by 2 OEt.", "ωB97M-V": 92.1, "PBE0-D3(BJ)": 85.8, "r²SCAN-D4": 85.5, "ωB97M(2)": 90.2}, {"member": "Bi(OiPr)3 (Z = OiPr, isopropoxo)", "note": "The dimer is bridged by 2 OiPr.", "ωB97M-V": 87.4, "PBE0-D3(BJ)": 82.4, "r²SCAN-D4": 79.4, "ωB97M(2)": 83.4}, {"member": "Bi(OtBu)3 (Z = OtBu, tert-butoxo)", "note": "The dimer is bridged by 2 OtBu.", "ωB97M-V": 73.5, "PBE0-D3(BJ)": 67.3, "r²SCAN-D4": 59.5, "ωB97M(2)": 65.9}, {"member": "Bi(OSiMe3)3 (Z = OSiMe3, trimethylsiloxo)", "note": "The dimer is bridged by 2 OSiMe3.", "ωB97M-V": 101.5, "PBE0-D3(BJ)": 99.1, "r²SCAN-D4": 88.8, "ωB97M(2)": 92.8}], "agreement": {"margin": 4.0, "all methods": {"on_each_member's_sign": {"agree": 10, "disagree": 0}, "on_each_pair's_order": {"agree": 32, "disagree": 0, "too_close_to_tell": 13}}, "PBE0-D3(BJ) against ωB97M-V": {"on_each_member's_sign": {"agree": 10, "disagree": 0}, "on_each_pair's_order": {"agree": 36, "disagree": 0, "too_close_to_tell": 9}, "mean_difference": -3.18, "mean_absolute_difference_as_percent_of_the_mean_size": 7.1, "mean_absolute_difference_in_changes_between_members_as_percent_of_their_mean_size": 24.9}, "r²SCAN-D4 against ωB97M-V": {"on_each_member's_sign": {"agree": 10, "disagree": 0}, "on_each_pair's_order": {"agree": 34, "disagree": 0, "too_close_to_tell": 11}, "mean_difference": -6.21, "mean_absolute_difference_as_percent_of_the_mean_size": 8.3, "mean_absolute_difference_in_changes_between_members_as_percent_of_their_mean_size": 19.9}, "ωB97M(2) against ωB97M-V": {"on_each_member's_sign": {"agree": 10, "disagree": 0}, "on_each_pair's_order": {"agree": 37, "disagree": 0, "too_close_to_tell": 8}, "mean_difference": -2.47, "mean_absolute_difference_as_percent_of_the_mean_size": 4.6, "mean_absolute_difference_in_changes_between_members_as_percent_of_their_mean_size": 18.8}, "CCSD(T) against ωB97M-V": {"on_each_member's_sign": {"agree": 6, "disagree": 0}, "on_each_pair's_order": {"agree": 11, "disagree": 0, "too_close_to_tell": 4}, "mean_difference": -0.15, "mean_absolute_difference_as_percent_of_the_mean_size": 2.5, "mean_absolute_difference_in_changes_between_members_as_percent_of_their_mean_size": 10.4}}}]}